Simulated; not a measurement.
{"fragment": "CCHCCHC", "formula": "C5H2", "face": "Rh(111)", "about": "Part of a network of reactions for the thermal atomic layer deposition of Rh on itself. The slab was cut from the crystal at rev-vdW-DF2's lattice (a = 3.811 Å), and is 6.6 Å thick, with its lowest 50% of atoms held. In rev-vdW-DF2's tests of this slab with Cl, CO and an adatom, a finer k-mesh than the energies' moved an energy of adsorption by up to 0.01 eV (0.6%), a wider cell (where the site was the same) by 0.04 eV (2.1%), and more held layers by 0.06 eV (3.0%), where the percentages are of those energies' mean size. The clean slab has no moment in rev-vdW-DF2, but r²SCAN+rVV10 has a magnetic state that is 3 meV an atom lower, which isn't used.", "method": "Plane-wave PAW DFT. rev-vdW-DF2 made the structures and vibrations, from starts that learned potentials proposed, and r²SCAN+rVV10, optB88-vdW and RPBE are single points on those structures. optB88-vdW is close kin to rev-vdW-DF2, so their agreement shows little, and RPBE has no dispersion, so it binds large fragments too weakly. A star marks what is adsorbed. Each fragment is alone in its cell on a clean face, where a film that grows is crowded and rough. Energies are electronic, with no zero-point energy unless they say so. The slab is Rh64, with its lowest 32 atoms held, in a cell of 1.01 nm² by 22.5 Å, with a dipole correction. Its k-mesh is 2×2 shifted for structures and 3×3 shifted for energies, which are extrapolated from a Gaussian smearing of 0.2 eV. Each energy had a search for lower electronic states. rev-vdW-DF2's also tested for a magnet, and the other methods have spin only where it found one. Free molecules and solids were relaxed in rev-vdW-DF2 too, in cells and meshes of their own, and each method has one cutoff for them and the slab. Atoms count as bonded within 1.22 times the sum of their covalent radii plus 0.1 Å, and hollows of different stacking aren't told apart. Wavenumbers are with the slab held still, so by the reduced mass the stretch of a bond to one of its atoms is too low, by up to about half where that atom is much the lighter.", "search": "The learned potential PET-MAD relaxed 112 starts, which were made by docking it at random sites. It then tried 96 changes to the lowest. Another learned potential relaxed 144 more starts. DFT relaxed 5 of the proposed structures.", "known_errors": ["Against 9 binding energies of H, O and small molecules on Ru, Rh and Ir, derived from measurements, the mean absolute error was 0.33 eV (29% of the mean size) in rev-vdW-DF2, 0.49 (43%) in r²SCAN+rVV10, 0.33 (29%) in optB88-vdW and 0.29 (25%) in RPBE. In rev-vdW-DF2, all of them were too strong. RPBE's error is mostly that of NH₃ and two alkanes, which it binds too weakly or not at all. In rev-vdW-DF2, 7 differences between them of over 0.2 eV (0.61 on average) were 25% off, and 100% had the right sign. So rev-vdW-DF2 missed our pass mark (0.2 eV and 25%, with differences under 50% off and 85% right in sign). Trends between faces are barely tested. No measured case had a halogen, a precursor or a large ligand, or was on Mo or a compound.", "A random 75 early fragments were searched again, about three times as hard and from another seed. In rev-vdW-DF2 that found a state over 0.1 eV lower (3% of a mean formation energy) in 6 of them, by at most 0.8 eV. The larger ones among them had had about 50 to 65 starts on PET-MAD, where later ones have 112."], "first_starts_that_became_something_else_on_PET-MAD": {"cyclo[CCCHCCH]*": 6, "CHCCCHC*": 3, "[C][CH]1[C]2[CH][C]21*": 2, "cyclo[C(CHC)CCH]*": 1}, "formation_energy_eV": {"reaction": "5 CH4(g) → CCHCCHC* + 9 H2(g)", "rev-vdW-DF2": 5.83, "r²SCAN+rVV10": 6.33, "optB88-vdW": 6.02, "RPBE": 7.58, "range": "1.75 eV, 27% of their mean size (0.50 eV without RPBE)", "signs": "agree"}, "in_rev-vdW-DF2": {"bonded": "C to 3 Rh (×3); C to 1 Rh (×2)", "bonds_to_the_slab_Å": {"C1–Rh(s)": [1.94, 2.03, 2.07], "C2–Rh(s)": [2.17], "C4–Rh(s)": [2.02, 2.42, 2.42], "C5–Rh(s)": [2.17], "C7–Rh(s)": [1.94, 2.03, 2.07]}, "own_bonds_Å": {"C1–C2": 1.45, "C2–H3": 1.1, "C2–C4": 1.47, "C4–C5": 1.47, "C5–H6": 1.1, "C5–C7": 1.45}, "bader_charge_e": -0.81, "bader_charges_e": {"C1": -0.33, "C2": -0.06, "H3": 0.07, "C4": -0.17, "C5": -0.06, "H6": 0.07, "C7": -0.33}, "work_function_eV": {"clean": 5.43, "with_it": 5.0}, "d_band_centre_of_the_bonded_atoms_when_clean_eV": -1.77, "largest_move_of_a_slab_atom_Å": 0.24, "wavenumbers_cm-1": "213 266 319 423 430 453 468 505 513 552 596 813 841 1009 1075 1104 1107 1241 1256 2997 2998", "poses_and_their_eV_above_it_on_the_structures_mesh": [["C to 3 Rh (×3); C to 1 Rh (×2)", 0.0], ["C to 3 Rh (×2); C to 1 Rh (×2); C to 2 Rh", 0.1], ["C to 3 Rh (×2); C to 1 Rh (×2); C to 2 Rh", 0.17], ["C to 3 Rh (×2); C to 1 Rh (×2)", 0.44]], "structure_Å": "C1 0.00 0.00 1.32; C2 -0.28 -1.21 2.07; H3 0.36 -1.52 2.90; C4 -1.39 -2.06 1.64; C5 -1.58 -3.45 2.07; H6 -0.98 -3.85 2.91; C7 -2.48 -4.30 1.32; Rh(s) 0.30 -1.51 0.01; Rh(s) -1.17 0.94 0.09; Rh(s) 1.52 0.89 0.23; Rh(s) -1.02 -3.80 0.01; Rh(s) -2.50 -1.42 0.08; Rh(s) -2.49 -6.06 0.24; Rh(s) -3.88 -3.76 0.09"}, "run_times": ["a search for a fragment's poses with the learned potential PET-MAD (71 atoms): 461 s on 16 vCPUs (Intel Xeon).", "relaxations with a learned potential, and not DFT (71 atoms): 19 s on one shared H100.", "rev-vdW-DF2 relaxation of a slab, 6 runs (64 to 71 atoms): 27 to 107 s each on 16 vCPUs (AMD EPYC, Intel Xeon).", "rev-vdW-DF2 single point on a slab, with a search for lower electronic states, 3 runs (64 to 71 atoms): 21 to 444 s each on 16 vCPUs (AMD EPYC, Intel Xeon).", "r²SCAN+rVV10 single point on a slab, with a search for lower electronic states, 2 runs (64 to 71 atoms): 103 to 449 s each on 16 vCPUs (AMD EPYC, Intel Xeon).", "optB88-vdW single point on a slab, with a search for lower electronic states, 2 runs (64 to 71 atoms): 43 to 58 s each on 16 vCPUs (AMD EPYC).", "RPBE single point on a slab, with a search for lower electronic states, 2 runs (64 to 71 atoms): 26 to 60 s each on 16 vCPUs (AMD EPYC, Intel Xeon).", "rev-vdW-DF2 force constants of an adsorbate by finite differences in the DFT code, 2 runs (71 atoms): 235 to 482 s each on 16 vCPUs (AMD EPYC)."]}